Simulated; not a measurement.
{"material": "amorphous SiO₂/largely crystalline HfO₂ with an oxide layer of 75% Sc and 25% P", "family": "dipole layers between amorphous silica and largely crystalline hafnia", "design": {"dopant": "P", "codopant": "Sc", "share": 75}, "added_cations_1e14_per_cm2": {"P": 1.81, "Sc": 5.44}, "method": "Learned potentials made this structure. NEP89 quenched the two films, and PET-MAD relaxed them, and then, with every mass set to 25 u, melted the middle of the stack at 5000 K, held it at 3200 K for 4.5 ps, cooled it to 1400 K in 9 ps and then to 100 K, and relaxed it. r²SCAN at 500 eV (PAW, Γ point, dipole correction) then relaxed it for up to 12 steps, towards 0.12 eV/Å. Atoms tagged 0 stayed where the potentials put them, and those tagged 2 moved as one body. The undoped stacks' and crystalline oxides' values were calculated beforehand in the DFT code, with the same PAW files. A threshold shift is the vacuum step of a blank, which is the same stack with a layer of HfO₂, less this stack's. In trials with P alone, no chain of bonds joined the silica to the hafnia in 3 of 16 cells. The shift of such a cell is that of two separate faces with the oxide between them, and not of a bonded gate stack.", "check_against_measurements": "This method missed its check: for six elements, differences between mean shifts were 0.32 V off, where 0.25 was allowed and predicting no change gives 0.44. That supports a large change's direction, and not its size. The other quantities are unchecked. No measured shift was compared for P. Measured with Sc alone, in other stacks: −0.05 V for a whole film of its oxide, with fixed charge taken out (Adachi et al., ECS Transactions 11(4), 157, 2007).", "limits": "There is no silicon channel, gate metal or fixed charge, and the layer was put at the interface by hand. The potentials have no explicit long-range electrostatics. PET-MAD's energies favour large dipoles more than r²SCAN's do, so it probably exaggerates differences between layers. The slab's free faces can set its gap. The melt's height is fixed by an assumed volume for each oxide, which the added thickness mostly repeats.", "note": "This is one small glass. Its step scatters from glass to glass by 0.6 to 1.2 V, depending on the layer, so only the mean of many is a prediction. A state's shares are as the DFT code divides it among the atoms, and another division would give other shares.", "zero_of_the_shifts": "The blank only adds HfO₂ to HfO₂, which should shift nothing, yet its vacuum step lies 0.26 ± 0.05 V from that of the stack with no layer, for an unknown cause. So the zero of these shifts is unsure by about that much, and those from the blank were mostly more negative than the measured ones. This layer's mean shift is negative from the blank and positive from the stack with no layer, so the calculation doesn't show which way it moves a threshold.", "threshold_shift_of_all_cells_V": {"mean": -0.219, "standard_error": 0.077, "cells": 128, "mean_from_the_stack_with_no_layer": 0.046}, "r2SCAN": {"vacuum_step_hafnia_less_silica_eV": -1.725, "slab_gap_eV": 4.037, "highest_filled_state_shares": {"O": 0.95, "Si": 0.04, "Hf": 0.0, "Sc": 0.01, "P": 0.0}, "lowest_empty_state_shares": {"O": 0.33, "Si": 0.0, "Hf": 0.34, "Sc": 0.33, "P": 0.0}, "threshold_shift_V": 0.977, "largest_force_left_eV_per_angstrom": 0.109, "dopants": {"P": {"effective_coordination_number": 3.92, "oxygen_bond_angstrom": 1.545, "share_of_its_oxygens_on_Si": 0.25, "share_of_its_oxygens_on_Hf": 0.25}, "Sc": {"effective_coordination_number": 4.94, "oxygen_bond_angstrom": 2.083, "share_of_its_oxygens_on_Si": 0.33, "share_of_its_oxygens_on_Hf": 0.59}}, "Si_O_Si_bridges": 41, "oxygens_on_one_Si": 14, "O_O_bonds": 0}, "structure_from_the_learned_potentials": {"cell_angstrom": [10.5, 10.5, 29.0], "elements": "O Si Si O Si Si O O O O O O O O Si Si O Si O O Si O Si O O O O O O O O O Si Si Si Si O Si O O O O O O O O O Si Si Si O O Si O Si Si Si O O Si O Si O O O O O O O O Si O O O O Hf O Hf Hf O O Hf O O Hf O O O O O O O O O Hf O O O O Hf Hf O Hf Hf Hf O O Hf O Hf O O Hf Hf Hf O Hf O Hf Hf O Hf O O O O O O O O O O O O Hf O O Hf O O Hf Hf O O Sc O Sc O Sc O O O Sc O O P O O O O P O O O Sc Sc", "tags": "0011110101001001111010101000011110000011100111111000010001011110000010012121122121112112222211121212122112222122222112121111111221211112222112121111111111111111111111", "positions_angstrom": [[3.792, 8.636, 7.716], [7.759, 6.128, 5.983], [9.174, 1.003, 9.31], [4.887, 0.445, 14.143], [10.478, 8.763, 8.962], [2.073, 9.788, 11.101], [2.529, 9.743, 5.787], [3.996, 4.987, 9.89], [0.84, 8.974, 7.59], [9.742, 7.323, 9.074], [9.82, 1.981, 8.119], [0.315, 0.647, 6.099], [1.02, 8.95, 10.204], [5.934, 2.507, 5.693], [5.158, 8.145, 8.458], [6.23, 10.194, 13.537], [9.992, 1.255, 10.679], [3.104, 1.394, 9.092], [2.774, 4.197, 17.907], [5.305, 6.587, 8.075], [1.345, 5.024, 13.047], [7.894, 6.068, 7.594], [5.733, 5.657, 12.908], [7.062, 10.428, 5.647], [6.37, 3.341, 9.837], [6.581, 5.103, 5.535], [7.075, 1.338, 7.845], [5.059, 8.904, 5.41], [7.426, 7.683, 5.574], [5.126, 8.308, 10.075], [0.82, 6.775, 15.855], [3.731, 3.037, 11.933], [7.434, 4.298, 10.751], [0.003, 4.905, 6.122], [1.467, 10.311, 6.872], [2.9, 5.617, 5.916], [6.392, 8.9, 7.715], [5.436, 4.038, 6.0], [5.443, 4.237, 13.541], [4.606, 6.64, 12.221], [7.617, 1.204, 10.022], [0.161, 3.307, 5.969], [8.515, 2.015, 5.796], [6.742, 5.495, 11.616], [3.243, 8.845, 11.856], [1.466, 10.488, 12.39], [2.617, 2.851, 9.606], [0.719, 7.798, 14.482], [6.252, 1.857, 9.125], [7.073, 1.446, 6.226], [10.377, 5.223, 7.721], [4.625, 1.343, 8.424], [3.629, 8.592, 6.08], [8.568, 4.968, 9.784], [6.535, 8.962, 6.076], [9.963, 1.967, 6.499], [4.356, 5.309, 8.34], [1.894, 4.848, 11.507], [9.2, 5.596, 5.401], [3.063, 3.927, 10.777], [3.024, 0.282, 10.253], [4.707, 8.152, 11.652], [9.344, 9.935, 8.913], [1.372, 5.433, 5.448], [4.016, 4.548, 5.329], [2.956, 5.472, 7.542], [5.168, 4.098, 7.616], [2.117, 0.875, 7.946], [8.158, 3.386, 11.846], [3.246, 7.139, 5.508], [9.157, 5.873, 8.574], [6.722, 6.582, 16.718], [4.376, 7.392, 23.671], [2.374, 1.644, 14.378], [0.879, 10.206, 23.626], [6.28, 10.225, 19.57], [5.674, 1.254, 18.356], [0.878, 3.586, 22.136], [4.379, 8.838, 22.149], [4.524, 5.492, 16.037], [6.13, 5.001, 21.654], [2.551, 5.389, 19.602], [8.789, 9.542, 17.533], [7.906, 8.945, 19.988], [4.377, 3.585, 22.138], [7.078, 0.635, 12.572], [0.25, 3.868, 13.381], [6.13, 10.251, 21.664], [0.877, 4.952, 23.611], [7.876, 10.206, 23.625], [7.88, 4.953, 23.611], [2.628, 5.0, 21.655], [7.833, 3.824, 20.062], [8.067, 0.98, 19.49], [4.385, 2.864, 18.028], [7.875, 2.148, 23.667], [2.112, 6.711, 17.811], [7.875, 7.393, 23.67], [6.221, 3.889, 18.051], [6.127, 6.248, 23.241], [6.094, 5.194, 19.593], [4.376, 2.146, 23.669], [0.878, 8.84, 22.151], [8.725, 1.591, 12.164], [9.658, 10.04, 19.397], [2.628, 2.471, 21.854], [9.628, 7.725, 21.859], [7.878, 8.839, 22.15], [9.626, 10.252, 21.669], [7.796, 2.568, 18.311], [6.127, 7.725, 21.858], [2.627, 10.252, 21.667], [9.627, 6.246, 23.241], [9.626, 1.004, 23.25], [2.627, 6.248, 23.241], [9.527, 1.269, 14.001], [9.662, 5.202, 19.543], [0.878, 2.148, 23.666], [0.977, 2.668, 18.067], [6.127, 1.0, 23.248], [0.879, 9.132, 20.069], [9.129, 10.454, 15.707], [0.045, 1.284, 16.414], [0.493, 0.974, 19.099], [0.975, 3.761, 19.856], [7.815, 6.273, 19.346], [4.64, 2.36, 16.102], [9.627, 2.473, 21.855], [4.382, 10.204, 23.623], [4.403, 3.858, 19.996], [4.379, 4.952, 23.611], [2.821, 1.716, 18.636], [0.823, 6.235, 19.992], [1.09, 3.675, 16.227], [2.429, 10.357, 19.438], [9.628, 5.0, 21.654], [6.126, 2.472, 21.855], [7.876, 3.587, 22.136], [2.628, 7.726, 21.859], [9.546, 3.582, 18.144], [0.622, 2.409, 14.734], [2.628, 1.003, 23.249], [6.125, 8.981, 18.016], [0.878, 7.392, 23.67], [7.799, 7.781, 17.972], [2.078, 8.636, 14.534], [4.021, 2.973, 13.883], [5.739, 8.927, 12.641], [2.828, 10.231, 13.787], [0.644, 8.799, 17.472], [0.782, 6.568, 13.36], [6.15, 6.544, 14.286], [2.46, 5.221, 16.104], [4.752, 7.93, 15.944], [4.37, 9.395, 20.006], [0.721, 7.335, 17.365], [3.087, 9.597, 17.796], [7.118, 9.995, 14.922], [9.929, 6.636, 17.886], [9.951, 8.789, 14.742], [5.532, 6.627, 15.732], [7.699, 1.491, 16.547], [2.579, 4.676, 14.127], [4.438, 6.41, 19.267], [4.264, 8.134, 17.995], [5.862, 0.746, 16.205]]}, "structure_after_r2SCAN": {"cell_angstrom": [10.5, 10.5, 29.0], "elements": "O Si Si O Si Si O O O O O O O O Si Si O Si O O Si O Si O O O O O O O O O Si Si Si Si O Si O O O O O O O O O Si Si Si O O Si O Si Si Si O O Si O Si O O O O O O O O Si O O O O Hf O Hf Hf O O Hf O O Hf O O O O O O O O O Hf O O O O Hf Hf O Hf Hf Hf O O Hf O Hf O O Hf Hf Hf O Hf O Hf Hf O Hf O O O O O O O O O O O O Hf O O Hf O O Hf Hf O O Sc O Sc O Sc O O O Sc O O P O O O O P O O O Sc Sc", "tags": "0011110101001001111010101000011110000011100111111000010001011110000010012121122121112112222211121212122112222122222112121111111221211112222112121111111111111111111111", "positions_angstrom": [[3.792, 8.636, 7.716], [7.759, 6.128, 5.983], [9.143, 0.988, 9.283], [4.77, -0.109, 14.178], [10.478, 8.76, 8.957], [2.076, 9.809, 11.09], [2.529, 9.743, 5.787], [4.021, 4.978, 9.88], [0.84, 8.974, 7.59], [9.737, 7.323, 9.084], [9.82, 1.981, 8.119], [0.315, 0.647, 6.099], [1.034, 8.966, 10.182], [5.934, 2.507, 5.693], [5.158, 8.145, 8.458], [6.158, 9.974, 13.414], [9.878, 1.269, 10.683], [3.101, 1.404, 9.068], [2.616, 4.11, 17.507], [5.305, 6.587, 8.075], [1.196, 5.005, 12.714], [7.894, 6.068, 7.594], [5.683, 5.584, 12.717], [7.062, 10.428, 5.647], [6.362, 3.327, 9.779], [6.581, 5.103, 5.535], [7.075, 1.338, 7.845], [5.059, 8.904, 5.41], [7.426, 7.683, 5.574], [5.082, 8.294, 10.046], [0.547, 6.632, 15.466], [3.504, 3.015, 11.82], [7.405, 4.308, 10.678], [0.003, 4.905, 6.122], [1.467, 10.311, 6.872], [2.9, 5.617, 5.916], [6.392, 8.9, 7.715], [5.436, 4.038, 6.0], [5.43, 4.107, 13.19], [4.495, 6.565, 12.145], [7.534, 1.132, 10.011], [0.161, 3.307, 5.969], [8.515, 2.015, 5.796], [6.721, 5.571, 11.451], [3.268, 8.876, 11.831], [1.424, 10.464, 12.376], [2.597, 2.892, 9.426], [0.543, 7.694, 14.108], [6.205, 1.838, 9.098], [7.073, 1.446, 6.226], [10.377, 5.223, 7.721], [4.625, 1.343, 8.424], [3.629, 8.592, 6.08], [8.594, 4.921, 9.752], [6.535, 8.962, 6.076], [9.963, 1.967, 6.499], [4.356, 5.309, 8.34], [1.753, 4.872, 11.189], [9.2, 5.596, 5.401], [2.975, 3.935, 10.628], [3.01, 0.346, 10.273], [4.669, 8.077, 11.596], [9.331, 9.924, 8.896], [1.372, 5.433, 5.448], [4.016, 4.548, 5.329], [2.956, 5.472, 7.542], [5.168, 4.098, 7.616], [2.117, 0.875, 7.946], [8.039, 3.399, 11.83], [3.246, 7.139, 5.508], [9.157, 5.873, 8.574], [6.353, 6.385, 16.688], [4.262, 7.282, 23.231], [2.35, 1.638, 14.221], [0.765, 10.097, 23.186], [6.17, 10.188, 19.159], [5.563, 1.251, 18.052], [0.764, 3.477, 21.696], [4.265, 8.728, 21.709], [4.422, 4.995, 15.699], [6.016, 4.892, 21.214], [2.414, 5.299, 19.19], [8.704, 9.434, 17.22], [7.74, 8.842, 19.549], [4.263, 3.476, 21.698], [6.728, 0.679, 12.534], [0.18, 3.793, 13.055], [6.016, 10.142, 21.224], [0.763, 4.842, 23.171], [7.762, 10.096, 23.185], [7.766, 4.843, 23.171], [2.514, 4.89, 21.215], [7.709, 3.742, 19.64], [7.956, 0.899, 19.122], [4.282, 2.825, 17.543], [7.761, 2.038, 23.227], [1.89, 6.626, 17.41], [7.761, 7.283, 23.23], [6.14, 3.798, 17.616], [6.013, 6.138, 22.801], [5.975, 5.115, 19.131], [4.262, 2.036, 23.229], [0.764, 8.73, 21.711], [8.434, 1.547, 12.031], [9.547, 9.993, 19.034], [2.514, 2.362, 21.414], [9.514, 7.616, 21.419], [7.764, 8.729, 21.71], [9.512, 10.142, 21.229], [7.69, 2.486, 17.911], [6.013, 7.615, 21.418], [2.513, 10.143, 21.227], [9.513, 6.137, 22.801], [9.512, 0.895, 22.81], [2.513, 6.138, 22.801], [9.391, 1.172, 13.756], [9.531, 5.123, 19.131], [0.764, 2.038, 23.226], [0.873, 2.587, 17.648], [6.013, 0.891, 22.808], [0.772, 9.034, 19.615], [9.089, 10.338, 15.399], [0.015, 1.21, 16.091], [0.398, 0.895, 18.722], [0.85, 3.66, 19.46], [7.705, 6.208, 19.013], [4.634, 2.154, 15.714], [9.513, 2.363, 21.415], [4.268, 10.094, 23.183], [4.308, 3.776, 19.554], [4.265, 4.842, 23.171], [2.722, 1.64, 18.173], [0.687, 6.13, 19.596], [0.934, 3.649, 15.821], [2.309, 10.304, 18.996], [9.514, 4.89, 21.214], [6.012, 2.363, 21.415], [7.762, 3.478, 21.696], [2.514, 7.616, 21.419], [9.432, 3.519, 17.735], [0.534, 2.314, 14.372], [2.514, 0.893, 22.809], [5.989, 9.091, 17.461], [0.764, 7.283, 23.23], [7.673, 7.728, 17.65], [1.942, 8.428, 14.29], [3.879, 3.093, 13.742], [5.88, 8.696, 12.475], [2.727, 10.128, 13.828], [0.548, 8.757, 16.91], [0.562, 6.515, 12.959], [6.085, 6.316, 14.199], [2.259, 5.2, 15.764], [4.338, 7.442, 15.688], [4.273, 9.282, 19.563], [0.538, 7.289, 16.929], [2.973, 9.531, 17.365], [7.145, 9.782, 14.706], [9.742, 6.67, 17.538], [9.803, 8.708, 14.324], [5.304, 6.263, 15.553], [7.64, 1.33, 16.238], [2.453, 4.762, 13.794], [4.28, 6.334, 18.874], [4.171, 8.082, 17.66], [5.799, 0.486, 15.997]]}, "run_times": ["melt and quench of 2 cells with the learned potential PET-MAD, 64 runs (166 atoms): 2,189 to 5,757 s each on 4 vCPUs (AMD EPYC, Intel Xeon).", "r²SCAN relaxation, 128 runs (166 atoms): 149 to 872 s each on 16 vCPUs (AMD EPYC, Intel Xeon).", "HSE06 single point, 4 runs (166 atoms): 520 to 951 s each on 16 vCPUs (AMD EPYC, Intel Xeon)."]}